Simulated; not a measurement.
{"formula": "NH4H2PO4", "space_group": "P2_12_12_1", "property": "orbital make-up of the electronic states", "method": {"name": "r²SCAN+rVV10, with Löwdin's projections of the states", "program": "our DFT code", "known_error": "In our tests on 61 crystals, our DFT code and VASP agreed within 0.05 eV on a centre and 1 point on a share nine times in ten, but another choice of orbitals often changes a share by 10 to 60% of itself, and typically moves a centre by 0.1 eV, or by 0.3 for an early metal's d and 0.7 for a metal's p."}, "notes": ["Our DFT code projects the states on free atoms' orbitals, made orthogonal by Löwdin's method, and our own script averages over energy, so counts and shares are approximate.", "A shell's centre is the mean energy of the middle 80% of its filled states, over all its element's atoms, and its marks are the means around their 10% and 90% points. Its count includes its share of the bonds, so a formally empty shell has one too.", "What a shell has below the lowest energy that is counted, as in the 2s bands of N, O and F, is left out, so its count can be short.", "Energies are from the valence-band top, and states are counted down to −12 eV. A shell may have gaps between its marks, so its centre is a mean and needn't be a level. Weight in a distant band can pull a mark far out, and the centre too.", "The shares of the highest filled and the lowest empty state are means over any states that are degenerate with them. Those within 0.3 eV can differ, since a flatter band nearby can outweigh that state.", "The remaining notes are on the crystal's structure and ground state.", "A real form can lie above another if it is made at high pressure or temperature. DFT can also misrank two forms, as r²SCAN puts rutile above anatase, and hcp Co above bcc.", "In a crystal of molecules, the gap in r²SCAN+rVV10 was typically 35 to 45% narrower than by G₀W₀ in our tests."], "caution": "Some of these results are doubtful; see the notes after them.", "values": {"filled_shells": {"N 2p": {"electrons_per_atom": 4.2, "centre_eV": -6.15, "lower_mark_eV": -6.6, "upper_mark_eV": -3.1}, "H 1s": {"electrons_per_atom": 0.4, "centre_eV": -6.61, "lower_mark_eV": -8.3, "upper_mark_eV": -5.2}, "P 3p": {"electrons_per_atom": 1.1, "centre_eV": -4.93, "lower_mark_eV": -7.8, "upper_mark_eV": -2.1}, "O 2p": {"electrons_per_atom": 5.0, "centre_eV": -2.61, "lower_mark_eV": -7.3, "upper_mark_eV": -0.2}}, "shares_within_0.3_eV_of_the_valence_band_top_percent": {"O 2p": 95, "N 2p": 3, "the rest": 1}, "shares_within_0.3_eV_of_the_conduction_band_bottom_percent": {"H 1s": 47, "O 2p": 2, "P 3p": 1, "the rest": 50}, "shares_of_the_highest_filled_state_percent": {"O 2p": 94, "N 2p": 5, "the rest": 1}, "shares_of_the_lowest_empty_state_percent": {"H 1s": 48, "O 2p": 1, "the rest": 50}}, "structure": {"cell": {"a": 6.929, "b": 7.76, "c": 8.605}, "sites": [["N", "4a", 0.1549, 0.2426, 0.1722], ["H", "4a", 0.0276, 0.2962, 0.2152], ["H", "4a", 0.0636, 0.4506, 0.8462], ["H", "4a", 0.1617, 0.2681, 0.0553], ["H", "4a", 0.1594, 0.1101, 0.1902], ["H", "4a", 0.1828, 0.6447, 0.008], ["H", "4a", 0.2292, 0.7025, 0.7278], ["P", "4a", 0.1533, 0.2286, 0.6943], ["O", "4a", 0.0295, 0.6418, 0.8661], ["O", "4a", 0.0992, 0.3233, 0.8508], ["O", "4a", 0.1826, 0.8928, 0.2237], ["O", "4a", 0.2123, 0.3817, 0.5837]], "relaxed_in": "r²SCAN+rVV10", "starting_structure": "a calculated one from the Materials Project"}, "ground_state": {"method": "r²SCAN+rVV10", "program": "our DFT code", "energy_above_hull_meV_per_atom": 15, "magnetic_order": "none"}, "notes_on_the_results": {"notes": ["The rest of the states lies in shells that aren't named, such as most elements' outer s, or in no orbital, as between the atoms. At the conduction-band bottom it is so large that the named shells are a poor description.", "The remaining notes are on the crystal's structure and ground state.", "The crystal lies 15 meV per atom above another structure of this formula, one from the Materials Project in space group Fdd2."]}, "run_times": {"this_property": ["Our DFT code, r²SCAN+rVV10 single point with density of states (48 atoms, 48 k-points, 392-point k-mesh for the density of states): 2.1 min on 16 vCPUs (Intel Xeon)."]}}